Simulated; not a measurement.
{"formula": "Zr10Sn3Bi3", "space_group": "P-62m", "property": "optical response and colour of a metal", "method": {"name": "r²SCAN", "program": "dft", "known_error": "In our tests on 21 metals, its reflectance near 633 nm missed the measured one by 4 percentage points in the median, but by 19 to 28 in copper, TiN and AuAl₂, and in an earlier test by 38 in VN."}, "notes": ["The spectrum is that of independent particles, without local fields or spin–orbit coupling. The free electrons' damping isn't calculated, but taken as 0.1 eV. The transitions between bands are smeared by 0.1 eV, and their lifetimes, which would smooth peaks and dips, are left out.", "A reflectance is a flat surface's at normal incidence, and the colour is that of its mirror reflection in daylight. They and ε are means over polarisations. The film is free-standing and has that mean ε, and the sunlight is AM1.5G. The sphere is far smaller than the wavelength, and a value for a range is a mean over photon energy.", "The lowest plasmon is taken as the first energy at which ε₁ rises through zero with an ε₂ under 2, or under 5 if that zero is sharp. The strongest peak of energy loss can lie far higher. Over 8 eV ε₁ often grazes zero, so the plasmon can be many eV wide, and another zero could have counted. Its energy hasn't been tested against measurement."], "structure": {"cell": {"a": 8.596, "c": 5.822}, "sites": [["Zr", "3f", 0.2569, 0, 0], ["Zr", "3g", 0.7574, 0, 0.5], ["Zr", "4h", "1/3", "2/3", 0.245], ["Sn", "3f", 0.6162, 0, 0], ["Bi", "3g", 0.3941, 0, 0.5]], "relaxed_in": "r²SCAN", "starting_structure": "a calculated one from the Alexandria database"}, "values": {"unscreened_plasma_energy_of_free_electrons_eV": 2.35, "least_unscreened_plasma_energy_over_polarisations_eV": 1.33, "polarisation_of_plasmon_and_onset": "along c", "lowest_plasmon_eV": 17.01, "interband_onset_eV": null, "reflectance_percent": {"450 nm": 44, "550 nm": 50, "633 nm": 50, "650 nm": 51}, "permittivity_at_633_nm": {"ε1": 2.7, "ε2": 19}, "interband_ε2": {"0.5 eV": 57, "0.75 eV": 36, "1 eV": 25, "1.25 eV": 23, "1.5 eV": 26, "2 eV": 18, "3 eV": 11, "5 eV": 12}, "colour_CIELAB": {"L*": 76, "a*": -3, "b*": 5, "C*": 6}, "sunlight_absorbed_by_an_opaque_piece_percent": 48, "daylight_through_a_10_nm_film_percent": 25, "width_of_hyperbolic_range_eV": 0.0, "absorption_of_a_small_sphere_in_water_um2_per_um3": {"400 to 700 nm": 15, "700 to 1350 nm": 5.2}, "mean_interband_ε2_from_800_to_2500_nm": 31}, "ground_state": {"method": "r²SCAN", "program": "dft", "energy_above_hull_meV_per_atom": 8, "magnetic_order": "none"}, "notes_on_the_results": {"notes": ["The free electrons' plasma energy is 2.35 eV (1.3 across c and 3.6 along c). The plasmon is given for light polarised along c, where the crystal conducts best. That polarisation's ε₁ first rises through zero at 1.20 eV, but with an ε₂ of 21 that is too damped to count as a plasmon. The lowest zero that is sharp, or has little loss, is the plasmon at 17.01 eV.", "For light polarised along c, the ε₂ of the transitions between bands is already over 1 at 0.3 eV, the lowest energy that is looked at, so no onset is given. A clear window, in which it stays under 1 just above the plasmon, is looked for only where the plasmon lies under 5 eV.", "At 633 nm, by axis, ε is 4.7 + 18i across c and −1.3 + 20i along c. Depending on the polarisation, it reflects 48% across c and 55% along c, a contrast of 7 points.", "The absorption of a small sphere of it in water has no strong, clear peak between 0.5 and 5 eV, but rises to 38 μm² per μm³ by 5 eV. The sphere's plasmon needs ε₁ near −3.5 and a small ε₂.", "From 0.3 eV, the lowest energy that is looked at, to 1.19 eV, ε₁ is negative for one polarisation and positive for another, and that is the widest of several such stretches. But to count as hyperbolic it has to be larger in size than ε₂ in both, and no such range is 0.05 eV wide. Within that stretch it comes nearest at 0.76 eV, where ε is 11 + 34i across c and −28 + 40i along c."]}, "run_times": {"this_property": ["r²SCAN single point with independent-particle optics (16 atoms, 200 k-points, 154 empty bands, k·p interpolation between the k-points): 89 min on 4 vCPUs (AMD EPYC)."]}}